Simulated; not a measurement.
{"formula": "Mg3Pd4", "space_group": "R-3", "property": "Bader charges", "method": {"name": "r²SCAN, with Bader's analysis of the density", "program": "our DFT code", "known_error": "In our tests on over 100 crystals, our DFT code's and VASP's mean charges of an element differed by 0.01 e in the median, and by about 0.3 e at most, in perchlorates, where our DFT code's match a calculation with all the electrons."}, "notes": ["Sites are numbered by element in the order of the structure's list, and are given only where an element's atoms differ by 0.05 e or more.", "A Bader charge is not an oxidation state: in a salt it's usually smaller, and in an alloy it also counts how the atoms share the space.", "Our own script averages the atoms' charges, and gives any maximum of the density on a bond between two like atoms of a non-metal or metalloid to those atoms.", "Electrons between the atoms, as in an electride, count as an atom's unless the density has a maximum there."], "structure": {"cell": {"a": 11.734, "c": 5.453}, "sites": [["Mg", "18f", 0.0461, 0.2314, 0.1792], ["Pd", "3a", 0, 0, 0], ["Pd", "3b", 0, 0, 0.5], ["Pd", "18f", 0.0486, 0.2442, 0.6718]], "relaxed_in": "r²SCAN", "starting_structure": "a calculated one from the Alexandria database"}, "values": {"mean_charges_e": {"Mg": 1.59, "Pd": -1.19}, "charges_of_unlike_sites_e": {"Pd1": -1.18, "Pd2": -0.49, "Pd3": -1.31}, "mean_basin_volumes_Å3": {"Mg": 5.4, "Pd": 23.0}}, "ground_state": {"method": "r²SCAN", "program": "our DFT code", "energy_above_hull_meV_per_atom": 8, "magnetic_order": "none"}, "run_times": {"this_property": ["Our DFT code, r²SCAN single point with Bader charges (14 atoms, 490 k-points): 12 s on 16 vCPUs (AMD EPYC)."]}}